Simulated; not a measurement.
{"formula": "BaPd2Au3", "space_group": "P6/mmm", "property": "relaxed structure and formation energy", "method": {"name": "r²SCAN", "program": "dft", "known_error": "On alloys and other crystals with few anions or none in our tests, it missed measured formation enthalpies by 0.05 eV per atom and volumes by 1.5% on average. Its competing phases and elements may have used one too. Put on one zero, their energies agreed within 0.13 meV per atom in nine of ten, but about one magnetic run in fifty ended in another state."}, "notes": ["A learned potential took the relaxation's first steps, and DFT finished it. No distortion of lower symmetry was looked for, except any that an order of spins or orbitals brings, so the crystal may be unstable against one.", "The values with spin–orbit coupling rest on a further run, with no atom moved. All the others leave it out.", "The hull is built from a list of measured and predicted phases of these elements, in the same method. Most of those were relaxed by a learned potential and then loosely by DFT, which in a few left the potential's cell as it was.", "In our tests the cohesive energies of 22 transition metals missed by 0.4 eV per atom on average, and a compound carries its elements' errors in proportion.", "The states at the Fermi level are averaged over about 0.1 eV.", "The formation energy is relative to bcc Ba, fcc Pd (ferromagnetic in r²SCAN, unlike the real metal; the moments lower it by about 10 meV per atom) and fcc Au.", "Our list of phases has no other structure of this formula, so none was compared."], "structure": {"cell": {"a": 5.655, "c": 4.516}, "sites": [["Ba", "1a", 0, 0, 0], ["Pd", "2c", "1/3", "2/3", 0], ["Au", "3g", 0.5, 0, 0.5]], "relaxed_in": "r²SCAN", "before_relaxation": {"source": "a calculated one, made by putting other elements into a structure from the Materials Project or the Crystallography Open Database and relaxing it with the learned potential PET-OMat", "space_group": "P6/mmm", "cell": {"a": 5.708, "c": 4.57}, "sites": [["Ba", "1a", 0, 0, 0], ["Pd", "2c", "1/3", "2/3", 0], ["Au", "3g", 0.5, 0, 0.5]]}}, "values": {"formation_energy_eV_per_atom": -0.553, "energy_above_hull_meV_per_atom": 0, "cohesive_energy_eV_per_atom": 3.97, "band_gap_eV": 0.0, "states_at_fermi_level_per_eV_per_atom": 0.26, "unenhanced_sommerfeld_coefficient_mJ_per_K2_per_mol_of_atoms": 0.61, "density_g_per_cm3": 12.5, "volume_Å3_per_atom": 20.84, "magnetic_order": "none", "formation_energy_with_spin_orbit_eV_per_atom": -0.559, "band_gap_with_spin_orbit_eV": 0.0, "states_at_fermi_level_with_spin_orbit_per_eV_per_atom": 0.27, "dimensions_of_bonding": 3, "is_polar": false, "nearest_neighbours_Å": {"Pd–Au": 2.79, "Ba–Pd": 3.26}, "neighbours": {"Ba": "6 Pd at 3.26 Å and 12 Au at 3.62 Å", "Pd": "6 Au at 2.79 Å, 3 Ba at 3.26 Å and 3 Pd at 3.26 Å", "Au": "4 Pd at 2.79 Å, 4 Au at 2.83 Å and 4 Ba at 3.62 Å [icosahedron]"}, "lowest_mixture_of_other_formulas": [{"formula": "Ba2Pd5Au5", "space_group": "Pmmm", "share_of_atoms": 0.8, "formation_energy_eV_per_atom": -0.554, "structure_is_from": "OQMD"}, {"formula": "BaAu5", "space_group": "P6/mmm", "share_of_atoms": 0.2, "formation_energy_eV_per_atom": -0.486, "structure_is_from": "the Materials Project"}], "energy_above_that_mixture_meV_per_atom": -12}, "notes_on_the_results": {"notes": ["The relaxed crystal is itself among the listed phases, one from Alexandria.", "No lower state came from starting with parallel spins."]}, "run_times": {"relaxation_and_ground_state": ["The learned potential PET-MAD, first guess at the structure, which DFT may not use (6 atoms): 11 s on 4 vCPUs (AMD EPYC).", "r²SCAN single point, 5 runs (6 atoms): from 8 s (80 k-points, spin-polarised) to 13 s (392 k-points, spin-polarised, light settings) on 4 vCPUs (AMD EPYC), summing to 52 s.", "r²SCAN relaxation (6 atoms, 441 k-points, 5 steps): 12 s on 4 vCPUs (AMD EPYC).", "r²SCAN relaxation (6 atoms, 891 k-points, 4 steps): 11 s on 16 vCPUs (AMD EPYC).", "r²SCAN single point with band energies (6 atoms, 441 k-points, bands at 166 k-points): 15 s on 4 vCPUs (AMD EPYC).", "r²SCAN single point with density of states (6 atoms, 175 k-points, 1,400-point k-mesh for the density of states): 13 s on 4 vCPUs (AMD EPYC).", "r²SCAN+SOC single point with density of states (6 atoms, 175 k-points, 1,400-point k-mesh for the density of states): 16 s on 16 vCPUs (AMD EPYC).", "Together these used 14 vCPU-minutes."]}}